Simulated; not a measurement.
{"formula": "LaPdAlGe2", "space_group": "I-4m2", "property": "relaxed structure and formation energy", "method": {"name": "r²SCAN", "program": "dft", "known_error": "On alloys and other crystals with few anions or none in our tests, it missed measured formation enthalpies by 0.05 eV per atom and volumes by 1.5% on average. Its competing phases and elements may have used any of our builds. Put on one zero, their energies agreed within 0.13 meV per atom in nine of ten, but about one magnetic run in fifty ended in another state."}, "notes": ["A learned potential took the relaxation's first steps, and DFT finished it. No distortion of lower symmetry was looked for, except any that an order of spins or orbitals brings, so the crystal may be unstable against one.", "The hull is built from a list of measured and predicted phases of these elements, in the same method. Most of those were relaxed by a learned potential and then loosely by DFT, which in a few left the potential's cell as it was.", "In our tests the cohesive energies of 22 transition metals missed by 0.4 eV per atom on average, and a compound carries its elements' errors in proportion.", "The states at the Fermi level are averaged over about 0.1 eV.", "The formation energy is relative to double hcp La, fcc Pd (ferromagnetic in r²SCAN, unlike the real metal; the moments lower that metal by about 10 meV per Pd atom), fcc Al and diamond Ge.", "Our list of phases has no other structure of this formula, so none was compared."], "structure": {"cell": {"a": 4.217, "c": 11.014}, "sites": [["La", "2a", 0, 0, 0], ["Pd", "2c", 0, 0.5, 0.25], ["Al", "2d", 0, 0.5, 0.75], ["Ge", "4e", 0, 0, 0.3838]], "relaxed_in": "r²SCAN", "before_relaxation": {"source": "a calculated one from the Alexandria database", "space_group": "I-4m2", "cell": {"a": 4.2, "c": 11.283}, "sites": [["La", "2a", 0, 0, 0], ["Pd", "2c", 0, 0.5, 0.25], ["Al", "2d", 0, 0.5, 0.75], ["Ge", "4e", 0, 0, 0.3851]]}}, "values": {"formation_energy_eV_per_atom": -0.741, "energy_above_hull_meV_per_atom": 88, "cohesive_energy_eV_per_atom": 4.62, "band_gap_eV": 0.0, "states_at_fermi_level_per_eV_per_atom": 0.61, "unenhanced_sommerfeld_coefficient_mJ_per_K2_per_mol_of_atoms": 1.44, "density_g_per_cm3": 7.08, "volume_Å3_per_atom": 19.59, "magnetic_order": "none", "dimensions_of_bonding": 3, "is_polar": false, "nearest_neighbours_Å": {"Ge–Ge": 2.56, "Al–Ge": 2.57, "Pd–Ge": 2.57, "La–Ge": 3.24}, "neighbours": {"La": "8 Ge at 3.24 Å, 4 Pd at 3.47 Å and 4 Al at 3.47 Å", "Pd": "4 Ge at 2.57 Å, 4 Al at 2.98 Å and 4 La at 3.47 Å", "Al": "4 Ge at 2.57 Å, 4 Pd at 2.98 Å and 4 La at 3.47 Å", "Ge": "1 Ge at 2.56 Å, 2 Pd at 2.57 Å, 2 Al at 2.57 Å and 4 La at 3.24 Å"}, "lowest_mixture_of_other_formulas": [{"formula": "La6Ge11", "space_group": "P2_1/c", "share_of_atoms": 0.567, "formation_energy_eV_per_atom": -0.808, "structure_is_from": "the Materials Project"}, {"formula": "PdAl", "space_group": "P2_13", "share_of_atoms": 0.4, "formation_energy_eV_per_atom": -0.926, "structure_is_from": "the Materials Project"}, {"formula": "Ge", "share_of_atoms": 0.033}], "energy_above_that_mixture_meV_per_atom": 88}, "notes_on_the_results": {"notes": ["No lower state came from starting with parallel or opposed spins."]}, "run_times": {"relaxation_and_ground_state": ["The learned potential PET-MAD, first guess at the structure, which DFT may not use (5 atoms): 15 s on 4 vCPUs (AMD EPYC).", "r²SCAN single point, 10 runs: from 5 s (5 atoms, 392 k-points, light settings) to 29 s (10 atoms, 200 k-points, spin-polarised, light settings) on 4 vCPUs (AMD EPYC), summing to 1.8 min.", "r²SCAN single point (10 atoms, 288 k-points, spin-polarised, light settings): 20 s on 16 vCPUs (AMD EPYC).", "r²SCAN relaxation (5 atoms, 400 k-points, 6 steps): 17 s on 4 vCPUs (AMD EPYC).", "r²SCAN single point with band energies (5 atoms, 512 k-points, bands at 187 k-points): 17 s on 4 vCPUs (AMD EPYC).", "Together these used 16 vCPU-minutes."]}}